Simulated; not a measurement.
{"formula": "LaCu2InSn", "space_group": "P4/nmm", "property": "plasma frequency and Fermi velocity", "method": {"name": "r²SCAN", "program": "The DFT code and BoltzTraP2 26.3.1", "known_error": "In our tests on 28 metals, its plasma frequencies missed the measured ones by 13% in the median and were mostly too high, most of all in the magnets Fe and FeSn, at 1.7 and 2.6 times the measured."}, "notes": ["BoltzTraP2 interpolated the bands from 252 irreducible k-points. The sums over the Fermi surface are at 300 K, without spin–orbit coupling. The plasma frequency is Drude's, unscreened. All electrons are taken to have one mean free path λ, which isn't calculated. Correlations that make electrons heavier are left out."], "structure": {"origin_choice": 2, "cell": {"a": 4.46, "c": 10.744}, "sites": [["La", "2c", 0.25, 0.25, 0.2374], ["Cu", "2a", 0.75, 0.25, 0], ["Cu", "2c", 0.25, 0.25, 0.6363], ["In", "2b", 0.75, 0.25, 0.5], ["Sn", "2c", 0.25, 0.25, 0.8731]], "relaxed_in": "r²SCAN", "starting_structure": "a calculated one from the Open Quantum Materials Database"}, "values": {"plasma_frequency_eV": 4.75, "rms_fermi_velocity_1e5_m_per_s": 6.61, "resistivity_times_mean_free_path_1e-16_ohm_m2": 15.8, "lowest_plasma_frequency_eV": 4.09, "highest_plasma_frequency_eV": 5.05, "resistivity_times_mean_free_path_along_best_axis_1e-16_ohm_m2": 14.0, "resistivity_times_mean_free_path_along_worst_axis_1e-16_ohm_m2": 21.6}, "ground_state": {"method": "r²SCAN", "program": "dft", "energy_above_hull_meV_per_atom": 0, "magnetic_order": "none"}, "notes_on_the_results": {"notes": ["The plasma frequency is 5.05 eV in the ab plane and 4.09 along c, with a root mean square of 4.75. On their own k-mesh, these sums have 0.42 states per eV and atom at the Fermi level.", "The resistivity times λ is 14.0 × 10⁻¹⁶ Ω m² in the ab plane and 21.6 along c, with a harmonic mean of 15.8."]}, "run_times": {"this_property": ["r²SCAN single point with band energies (10 atoms, 200 k-points, bands at 50 k-points): 18 s on 4 vCPUs (AMD EPYC).", "r²SCAN single point with band energies, 4 runs (10 atoms, 200 k-points): from 10 s (bands at 105 k-points) to 24 s (bands at 320 k-points) on 16 vCPUs (AMD EPYC), summing to 69 s.", "BoltzTraP2, band interpolation and Boltzmann transport, 3 runs (10 atoms, 5 bands): from 8 s (50 irreducible k-points) to 12 s (252 irreducible k-points) on 4 vCPUs (AMD EPYC), summing to 29 s.", "Together these used 22 vCPU-minutes."]}}